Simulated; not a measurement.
{"formula": "YPS4", "space_group": "I4_1/acd", "property": "point defect", "of": {"defect": "interstitial Li"}, "method": {"name": "HSE06 supercell at one k-point, with the atoms held where r²SCAN left them after a search in PBEsol, and corrected for its size", "program": "VASP 6.6.1, with our DFT code for the band gap and the permittivities, and pydefect 0.10.1 for the correction"}, "notes": ["Charges from +1 to −1 were calculated, in a supercell of 48 atoms whose images lie 10.7 Å apart. There, at one mean-value k-point, away from Γ, VASP relaxed seven defect structures with PBEsol, and then, with r²SCAN, the best at each charge that the defect held. A relaxation stops, often at its first step in the second functional, once it is predicted to gain under 4 meV more in the first or 8 meV in the second, and that gain is counted. One that runs out of steps may have up to 50 meV left. The size correction (after Kumagai and Oba) uses a static permittivity of 10.3 to 11.8 by axis.", "Only its likeliest places were calculated, so a lower one may have been missed. Only the nearest neighbours are listed, so longer bonds may be left out.", "The remaining notes are on the crystal's structure and ground state.", "The gap in r²SCAN is typically 20 to 30% too narrow, by our tests."], "caution": "Some of these results are doubtful; see the notes after them.", "structure": {"origin_choice": 2, "cell": {"a": 10.74, "c": 19.095}, "sites": [["Y", "8a", 0, 0.25, 0.375], ["Y", "8b", 0, 0.25, 0.125], ["P", "16e", 0.0377, 0, 0.25], ["S", "32g", 0.0661, 0.0043, 0.8391], ["S", "32g", 0.0882, 0.1133, 0.0034]], "relaxed_in": "r²SCAN", "starting_structure": "a measured one from the Crystallography Open Database"}, "values": {"host_band_gap_eV": 3.21, "stable_charges": [1], "further_charges_may_be_stable": true, "transition_levels": []}, "ground_state": {"method": "r²SCAN", "program": "our DFT code", "energy_above_hull_meV_per_atom": 0, "magnetic_order": "none"}, "notes_on_the_results": {"notes": ["VASP then ran HSE06 on two of the defect's structures and on the perfect cell, with the atoms held. Those are the states that were stable in r²SCAN or might become so, and the hybrid hasn't tested any other charge. The valence-band top is the perfect cell's highest level, moved by r²SCAN's step from its k-point to the true top, and the gap of 3.2 eV is HSE06's by our DFT code.", "The study in r²SCAN has these doubts. A charge more negative than 0 would be unusual for this defect, and isn't counted. Whether a charge more negative than +1 is stable isn't known, since that turns on an energy that this method can't give. The hybrid ran only on its structures, so a level beside a charge of −1 isn't settled here either.", "As the Fermi level rises through the gap, the defect's charge seems to go from +1 to −1. (+1/−1) isn't settled: at a charge of 0, the search for a trapped electron found only one that has at most a quarter of its orbital on any one atom, and whose depth this method can't give. Such a carrier can still be a small polaron that one atom shares with its neighbours. By r²SCAN or r²SCAN+rVV10, with the self-interaction taken out, most that we examined had over two thirds of their orbital on seven atoms. Whatever that state's energy, the charges +1 and −1 cross 2.71 eV above the valence-band top and 0.49 eV below the conduction-band bottom, so the donor level is at least that deep. The charge of −1 may not be stable at all, since the state at a charge of 0 may lie lower.", "Counting from the valence-band top, the study from r²SCAN's energies, in the same gap, has (+1/−1) unsettled at 2.70 eV. Not all of that study's levels are settled.", "At a charge of +1, it has 4 S at 2.38 Å and 2 P at 2.82 to 2.85 Å. At a charge of −1, it has 5 S at 2.48 to 2.86 Å and 1 P at 2.87 Å, and 2 S atoms have moved 0.6 to 0.7 Å towards it.", "At a charge of −1 the defect has more electrons than its kind usually holds. The extra electrons may be trapped on the host's atoms beside it, and no run shows whether they would be lower if trapped far away.", "HSE06 often makes so wide a gap too narrow, by a few tenths of an eV or, in the widest, by over 2 eV, so levels may lie further from one edge or both than is given, and one just inside the true gap may be missed.", "The remaining notes are on the crystal's structure and ground state.", "Only estimates put some other structures of this formula higher, so one may still be lower. They rest on stored DFT results in our DFT code's r²SCAN+rVV10, shifted by a fit to the scale of our DFT code's r²SCAN. Only the shift depends on structures that a learned potential relaxed."], "on_the_method": {"known_error": "This sort of defect wasn't checked systematically, but donors' levels deeper than 0.1 eV were 0.3 eV from measured ones on average, and anion vacancies' 0.5 eV."}}, "run_times": {"this_property": ["Our DFT code, r²SCAN single point (48 atoms, 16 k-points): 24 s on 4 vCPUs (Intel Xeon).", "Our DFT code, HSE06 single point with band energies (48 atoms, 2×2×2 k-mesh, bands at 2 k-points): 3.5 min on 32 vCPUs (Intel Xeon).", "Our DFT code, r²SCAN single point with band energies (48 atoms, 16 k-points, bands at 4 k-points): 15 s on 16 vCPUs (Intel Xeon).", "Our DFT code, r²SCAN DFPT Γ-point phonons, permittivity and Born charges with their ground state (48 atoms, 16 k-points, further k-points of its own for the field's response): 2.5 min on 16 vCPUs (AMD EPYC).", "pydefect, finite-size charge corrections, 16 runs: 2 to 3 s each on 4 vCPUs (AMD EPYC), summing to 40 s.", "Its runs, timed or not, include those on the perfect crystal, and the semilocal search for the defect's structures."]}}